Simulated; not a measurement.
{"material": "amorphous SiO₂/largely crystalline HfO₂ with an oxide layer of 50% Ga and 50% In", "family": "dipole layers between amorphous silica and largely crystalline hafnia", "design": {"dopant": "Ga", "codopant": "In", "share": 50}, "added_cations_1e14_per_cm2": {"Ga": 3.63, "In": 3.63}, "method": "Learned potentials made this structure. NEP89 quenched the two films, and PET-MAD relaxed them, and then, with every mass set to 25 u, melted the middle of the stack at 5000 K, held it at 3200 K for 4.5 ps, cooled it to 1400 K in 9 ps and then to 100 K, and relaxed it. r²SCAN at 500 eV (PAW, Γ point, dipole correction) then relaxed it for up to 12 steps, towards 0.12 eV/Å. Atoms tagged 0 stayed where the potentials put them, and those tagged 2 moved as one body. The undoped stacks' and crystalline oxides' values were calculated beforehand in the DFT code, with the same PAW files. A threshold shift is the vacuum step of a blank, which is the same stack with a layer of HfO₂, less this stack's.", "check_against_measurements": "This method missed its check: for six elements, differences between mean shifts were 0.32 V off, where 0.25 was allowed and predicting no change gives 0.44. That supports a large change's direction, and not its size. The other quantities are unchecked. No measured shift was compared for Ga. No measured shift was compared for In.", "limits": "There is no silicon channel, gate metal or fixed charge, and the layer was put at the interface by hand. The potentials have no explicit long-range electrostatics. PET-MAD's energies favour large dipoles more than r²SCAN's do, so it probably exaggerates differences between layers. The slab's free faces can set its gap. The melt's height is fixed by an assumed volume for each oxide, which the added thickness mostly repeats.", "note": "This is one small glass. Its step scatters from glass to glass by 0.6 to 1.2 V, depending on the layer, so only the mean of many is a prediction. A state's shares are as the DFT code divides it among the atoms, and another division would give other shares.", "zero_of_the_shifts": "The blank only adds HfO₂ to HfO₂, which should shift nothing, yet its vacuum step lies 0.26 ± 0.05 V from that of the stack with no layer, for an unknown cause. So the zero of these shifts is unsure by about that much, and those from the blank were mostly more negative than the measured ones. This layer's mean shift is negative from the blank and positive from the stack with no layer, so the calculation doesn't show which way it moves a threshold.", "threshold_shift_of_all_cells_V": {"mean": -0.091, "standard_error": 0.069, "cells": 128, "mean_from_the_stack_with_no_layer": 0.173}, "r2SCAN": {"vacuum_step_hafnia_less_silica_eV": -1.889, "slab_gap_eV": 3.37, "highest_filled_state_shares": {"O": 0.93, "Si": 0.0, "Hf": 0.05, "Ga": 0.01, "In": 0.0}, "lowest_empty_state_shares": {"O": 0.55, "Si": 0.03, "Hf": 0.09, "Ga": 0.07, "In": 0.27}, "threshold_shift_V": 0.523, "largest_force_left_eV_per_angstrom": 0.097, "dopants": {"Ga": {"effective_coordination_number": 4.02, "oxygen_bond_angstrom": 1.86, "share_of_its_oxygens_on_Si": 0.53, "share_of_its_oxygens_on_Hf": 0.47}, "In": {"effective_coordination_number": 4.61, "oxygen_bond_angstrom": 2.125, "share_of_its_oxygens_on_Si": 0.47, "share_of_its_oxygens_on_Hf": 0.53}}, "Si_O_Si_bridges": 40, "oxygens_on_one_Si": 16, "O_O_bonds": 0}, "structure_from_the_learned_potentials": {"cell_angstrom": [10.5, 10.5, 29.0], "elements": "O O O O O Si Si O Si Si Si Si O O O O O O Si O O O Si O Si Si O Si Si O O O O O O Si O O O O Si O O O O Si Si Si O O O Si Si Si O O O O O O O Si O O O Si O O Si Si O O Hf O O O Hf Hf O O O O Hf O O Hf O O Hf O Hf O O O Hf O O O O O Hf Hf O O O O O O O Hf O O O O O O O Hf Hf Hf Hf O O O O O Hf O O Hf Hf O O Hf Hf O O Hf Hf O Hf Hf O O O O Ga Ga O O O O O O In O In In O O O Ga Ga In", "tags": "00011101110100101100001110110011101000110001010010101100001001111000111112211211212111211122221112222112222221121112112221112222221211211211122111111111111111111111", "positions_angstrom": [[0.65, 7.372, 8.748], [7.923, 1.244, 8.977], [8.606, 9.774, 5.964], [10.064, 3.437, 12.824], [2.056, 8.159, 12.896], [6.78, 5.622, 9.891], [7.054, 9.508, 6.406], [7.651, 6.057, 11.18], [8.009, 2.906, 9.345], [7.177, 8.252, 15.217], [3.577, 5.791, 7.339], [2.362, 8.542, 11.371], [9.646, 9.429, 8.271], [1.666, 3.479, 5.412], [9.295, 7.884, 10.491], [0.365, 2.667, 7.51], [8.829, 4.134, 14.947], [5.216, 5.987, 10.099], [6.63, 6.561, 7.142], [2.725, 1.775, 7.033], [2.504, 6.864, 6.74], [7.392, 6.573, 8.586], [3.401, 3.342, 12.237], [3.331, 4.634, 11.286], [6.48, 0.289, 13.918], [6.426, 0.661, 8.714], [5.507, 0.508, 10.032], [9.181, 6.556, 11.43], [10.016, 9.482, 6.703], [9.395, 3.806, 5.639], [9.176, 2.947, 10.429], [6.823, 3.953, 9.884], [3.365, 9.867, 11.205], [0.58, 0.2, 6.52], [5.498, 0.162, 12.605], [1.262, 1.297, 7.523], [8.175, 3.65, 7.952], [7.003, 2.709, 5.713], [10.193, 5.34, 10.968], [4.619, 3.579, 13.303], [0.353, 3.848, 6.363], [1.536, 0.612, 8.952], [5.041, 6.431, 7.43], [2.205, 3.147, 13.304], [3.737, 4.37, 6.593], [4.412, 3.9, 14.886], [5.783, 1.675, 6.022], [3.136, 2.977, 6.028], [7.288, 9.324, 14.017], [4.432, 2.27, 5.295], [1.061, 0.505, 12.865], [7.929, 3.869, 6.366], [3.605, 5.812, 10.212], [10.34, 3.739, 11.242], [6.676, 9.743, 7.979], [6.801, 7.912, 6.237], [5.627, 1.62, 7.656], [6.175, 0.134, 5.58], [1.208, 3.049, 10.797], [0.434, 5.36, 6.98], [0.163, 8.031, 6.287], [10.361, 8.543, 9.486], [1.012, 9.134, 10.567], [3.7, 1.883, 11.466], [6.034, 4.114, 15.24], [0.928, 6.899, 7.193], [2.892, 5.455, 8.77], [7.207, 5.324, 6.255], [4.574, 0.471, 11.34], [10.301, 3.707, 14.385], [3.009, 7.25, 10.669], [3.59, 2.872, 15.819], [9.963, 8.829, 17.239], [1.44, 0.218, 21.692], [10.184, 8.323, 23.702], [0.411, 2.39, 15.201], [8.281, 5.42, 19.516], [3.187, 1.635, 22.176], [3.184, 9.554, 19.78], [8.776, 8.622, 18.935], [6.688, 0.265, 23.647], [7.853, 8.767, 16.616], [10.185, 6.883, 22.179], [6.911, 1.474, 19.896], [5.588, 0.391, 15.236], [3.235, 2.924, 17.869], [4.936, 7.998, 21.889], [1.158, 9.359, 18.298], [3.011, 8.134, 18.358], [8.644, 3.762, 18.647], [4.936, 9.471, 23.277], [8.447, 5.469, 21.693], [3.186, 0.266, 23.648], [8.433, 7.995, 21.891], [5.859, 5.849, 16.372], [10.465, 7.476, 15.7], [10.448, 10.14, 15.727], [6.682, 8.324, 23.705], [4.936, 2.749, 21.885], [6.688, 5.514, 23.648], [4.936, 4.221, 23.276], [1.553, 5.427, 19.406], [6.617, 6.847, 20.031], [10.189, 5.514, 23.652], [3.186, 5.516, 23.65], [3.187, 8.325, 23.703], [8.447, 0.218, 21.693], [1.439, 5.468, 21.693], [10.188, 0.263, 23.65], [6.647, 8.125, 18.354], [5.237, 4.294, 17.732], [8.437, 2.746, 21.89], [3.119, 6.724, 19.985], [10.204, 1.099, 20.126], [4.928, 1.72, 18.163], [1.436, 7.996, 21.892], [3.285, 4.168, 19.566], [4.93, 5.381, 19.559], [3.185, 6.886, 22.178], [6.684, 6.885, 22.179], [1.437, 9.471, 23.278], [4.825, 6.828, 18.012], [6.546, 4.279, 19.946], [9.395, 0.38, 17.808], [4.941, 0.222, 21.692], [10.188, 3.074, 23.7], [8.437, 9.47, 23.278], [6.685, 3.075, 23.701], [1.439, 2.746, 21.888], [1.439, 4.22, 23.277], [8.471, 0.064, 19.599], [3.189, 3.074, 23.702], [3.932, 5.424, 15.357], [6.777, 2.88, 18.383], [6.686, 1.636, 22.177], [10.182, 6.075, 19.941], [1.435, 6.863, 18.032], [8.44, 4.22, 23.277], [4.882, 0.235, 19.507], [7.529, 2.208, 16.735], [1.541, 0.395, 19.561], [10.188, 1.633, 22.176], [4.938, 5.471, 21.691], [3.161, 1.543, 20.008], [2.797, 8.098, 16.242], [7.391, 6.202, 17.699], [1.891, 1.587, 14.148], [0.123, 1.236, 16.7], [5.646, 7.865, 15.683], [0.563, 5.126, 14.704], [4.836, 9.366, 17.882], [1.6, 1.597, 17.815], [9.495, 6.94, 12.948], [2.576, 0.17, 15.051], [1.913, 6.064, 16.066], [7.641, 6.694, 14.989], [1.409, 1.008, 10.896], [4.204, 9.581, 15.798], [6.586, 9.573, 19.712], [1.821, 4.433, 17.549], [7.426, 1.585, 13.796], [9.446, 6.287, 14.635], [7.456, 2.862, 15.084], [1.128, 9.264, 14.29]]}, "structure_after_r2SCAN": {"cell_angstrom": [10.5, 10.5, 29.0], "elements": "O O O O O Si Si O Si Si Si Si O O O O O O Si O O O Si O Si Si O Si Si O O O O O O Si O O O O Si O O O O Si Si Si O O O Si Si Si O O O O O O O Si O O O Si O O Si Si O O Hf O O O Hf Hf O O O O Hf O O Hf O O Hf O Hf O O O Hf O O O O O Hf Hf O O O O O O O Hf O O O O O O O Hf Hf Hf Hf O O O O O Hf O O Hf Hf O O Hf Hf O O Hf Hf O Hf Hf O O O O Ga Ga O O O O O O In O In In O O O Ga Ga In", "tags": "00011101110100101100001110110011101000110001010010101100001001111000111112211211212111211122221112222112222221121112112221112222221211211211122111111111111111111111", "positions_angstrom": [[0.65, 7.372, 8.748], [7.923, 1.244, 8.977], [8.606, 9.774, 5.964], [10.027, 3.654, 12.745], [2.072, 8.303, 12.875], [6.753, 5.629, 9.878], [7.054, 9.508, 6.406], [7.605, 6.069, 11.177], [7.983, 2.913, 9.341], [7.116, 8.595, 15.043], [3.577, 5.791, 7.339], [2.349, 8.64, 11.336], [9.646, 9.429, 8.271], [1.666, 3.479, 5.412], [9.213, 7.936, 10.412], [0.365, 2.667, 7.51], [8.791, 4.505, 14.81], [5.2, 6.026, 10.091], [6.63, 6.561, 7.142], [2.725, 1.775, 7.033], [2.504, 6.864, 6.74], [7.392, 6.573, 8.586], [3.344, 3.468, 12.18], [3.257, 4.788, 11.288], [6.469, 0.626, 13.815], [6.426, 0.661, 8.714], [5.482, 0.56, 10.018], [9.129, 6.611, 11.346], [10.016, 9.482, 6.703], [9.395, 3.806, 5.639], [9.155, 2.969, 10.416], [6.79, 3.959, 9.868], [3.306, 10.003, 11.182], [0.58, 0.2, 6.52], [5.408, 0.398, 12.585], [1.262, 1.297, 7.523], [8.175, 3.65, 7.952], [7.003, 2.709, 5.713], [10.139, 5.427, 10.815], [4.562, 3.716, 13.245], [0.353, 3.848, 6.363], [1.536, 0.612, 8.952], [5.041, 6.431, 7.43], [2.132, 3.316, 13.227], [3.737, 4.37, 6.593], [4.352, 4.189, 14.783], [5.783, 1.675, 6.022], [3.136, 2.977, 6.028], [7.304, 9.674, 13.866], [4.432, 2.27, 5.295], [0.874, 0.624, 12.794], [7.929, 3.869, 6.366], [3.586, 5.908, 10.19], [10.311, 3.846, 11.15], [6.676, 9.743, 7.979], [6.801, 7.912, 6.237], [5.627, 1.62, 7.656], [6.175, 0.134, 5.58], [1.182, 3.15, 10.726], [0.434, 5.36, 6.98], [0.163, 8.031, 6.287], [10.351, 8.548, 9.472], [0.968, 9.156, 10.558], [3.648, 2.029, 11.387], [5.977, 4.473, 15.099], [0.928, 6.899, 7.193], [2.892, 5.455, 8.77], [7.207, 5.324, 6.255], [4.508, 0.614, 11.29], [10.27, 4.021, 14.277], [3.027, 7.371, 10.614], [3.536, 3.228, 15.773], [9.843, 9.149, 17.102], [1.313, 0.682, 21.508], [10.057, 8.787, 23.518], [0.293, 2.674, 15.087], [8.171, 5.86, 19.34], [3.06, 2.098, 21.991], [3.069, 9.982, 19.605], [8.64, 9.012, 18.796], [6.562, 0.729, 23.462], [7.768, 9.11, 16.452], [10.058, 7.347, 21.994], [6.814, 1.901, 19.732], [5.636, 0.726, 15.172], [3.111, 3.305, 17.781], [4.809, 8.462, 21.704], [1.023, 9.723, 18.183], [2.874, 8.561, 18.175], [8.554, 4.188, 18.532], [4.81, 9.935, 23.093], [8.321, 5.933, 21.508], [3.06, 0.729, 23.464], [8.306, 8.459, 21.706], [5.762, 6.23, 16.188], [10.314, 7.788, 15.558], [10.422, 10.433, 15.619], [6.556, 8.788, 23.521], [4.809, 3.213, 21.701], [6.561, 5.978, 23.463], [4.81, 4.684, 23.091], [1.437, 5.856, 19.238], [6.473, 7.294, 19.848], [10.062, 5.978, 23.468], [3.06, 5.98, 23.466], [3.06, 8.789, 23.518], [8.321, 0.682, 21.508], [1.312, 5.932, 21.509], [10.062, 0.727, 23.466], [6.514, 8.541, 18.166], [5.14, 4.722, 17.584], [8.31, 3.21, 21.706], [2.989, 7.182, 19.793], [10.077, 1.53, 19.94], [4.845, 2.157, 18.04], [1.309, 8.46, 21.707], [3.178, 4.613, 19.438], [4.819, 5.821, 19.38], [3.058, 7.349, 21.993], [6.557, 7.349, 21.994], [1.31, 9.934, 23.093], [4.704, 7.247, 17.809], [6.433, 4.718, 19.79], [9.26, 0.725, 17.632], [4.814, 0.686, 21.508], [10.062, 3.537, 23.515], [8.31, 9.933, 23.093], [6.558, 3.539, 23.517], [1.313, 3.21, 21.704], [1.312, 4.683, 23.093], [8.349, 0.47, 19.429], [3.062, 3.538, 23.518], [3.864, 5.744, 15.165], [6.675, 3.315, 18.235], [6.559, 2.1, 21.992], [10.071, 6.532, 19.756], [1.33, 7.248, 17.818], [8.313, 4.684, 23.092], [4.758, 0.653, 19.331], [7.466, 2.641, 16.604], [1.406, 0.796, 19.391], [10.061, 2.097, 21.991], [4.811, 5.934, 21.507], [3.017, 1.984, 19.812], [2.667, 8.467, 16.011], [7.277, 6.602, 17.536], [1.67, 1.776, 13.997], [0.016, 1.546, 16.565], [5.568, 8.252, 15.5], [0.555, 5.41, 14.589], [4.686, 9.78, 17.699], [1.492, 1.956, 17.655], [9.478, 7.036, 12.836], [2.53, 0.477, 14.897], [1.883, 6.371, 15.905], [7.531, 7.024, 14.832], [1.311, 1.098, 10.851], [4.16, 9.952, 15.607], [6.454, 10.003, 19.504], [1.717, 4.807, 17.423], [7.379, 1.943, 13.641], [9.336, 6.525, 14.548], [7.394, 3.224, 14.925], [1.154, 9.41, 14.29]]}, "run_times": ["melt and quench of 2 cells with the learned potential PET-MAD, 64 runs (164 atoms): 2,065 to 4,685 s each on 4 vCPUs (AMD EPYC, Intel Xeon).", "r²SCAN relaxation, 128 runs (164 atoms): 97 to 764 s each on 16 vCPUs (AMD EPYC, Intel Xeon).", "HSE06 single point, 4 runs (164 atoms): 404 to 773 s each on 16 vCPUs (AMD EPYC, Intel Xeon)."]}